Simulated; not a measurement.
{"formula": "Cs2CdSnCl6", "space_group": "Fm-3m", "property": "relaxed structure and formation energy", "method": {"name": "r²SCAN+rVV10", "program": "dft"}, "notes": ["A learned potential took the relaxation's first steps, and DFT finished it. No distortion of lower symmetry was looked for, except any that an order of spins or orbitals brings, so the crystal may be unstable against one.", "The values with spin–orbit coupling rest on a further run, with no atom moved. All the others leave it out.", "The hull is built from a list of measured and predicted phases of these elements, in the same method. Most of those were relaxed by a learned potential and then loosely by DFT, which in a few left the potential's cell as it was.", "The formation energy is relative to bcc Cs, hcp Cd, grey Sn and Cl₂ molecules.", "Our list of phases has no other structure of this formula, so none was compared.", "The gap of a halide in r²SCAN+rVV10 is typically 25 to 35% too narrow, by our tests."], "values": {"formation_energy_eV_per_atom": -1.782, "energy_above_hull_meV_per_atom": 12, "cohesive_energy_eV_per_atom": 3.2, "band_gap_eV": 2.08, "gap_is_direct": false, "least_direct_gap_eV": 2.86, "density_g_per_cm3": 3.8, "volume_Å3_per_atom": 30.98, "magnetic_order": "none", "formation_energy_with_spin_orbit_eV_per_atom": -1.778, "band_gap_with_spin_orbit_eV": 2.06, "least_direct_gap_with_spin_orbit_eV": 2.84, "dimensions_of_bonding": 3, "is_polar": false, "nearest_neighbours_Å": {"Cd–Cl": 2.61, "Sn–Cl": 2.76, "Cs–Cl": 3.8}, "neighbours": {"Cs": "12 Cl at 3.80 Å [CsCl₁₂ cuboctahedron]", "Cd": "6 Cl at 2.61 Å [CdCl₆ octahedron]", "Sn": "6 Cl at 2.76 Å [SnCl₆ octahedron]", "Cl": "1 Cd at 2.61 Å, 1 Sn at 2.76 Å (Cd–Cl–Sn 180°) and 4 Cs at 3.80 Å"}, "lowest_mixture_of_other_formulas": [{"formula": "CsCdCl3", "space_group": "P6_3/mmc", "share_of_atoms": 0.5, "formation_energy_eV_per_atom": -1.864, "structure_is_from": "the Materials Project"}, {"formula": "CsSnCl3", "space_group": "P2_1/c", "share_of_atoms": 0.5, "formation_energy_eV_per_atom": -1.724, "structure_is_from": "the Materials Project"}], "energy_above_that_mixture_meV_per_atom": 12}, "structure": {"cell": {"a": 10.741}, "sites": [["Cs", "8c", 0.25, 0.25, 0.25], ["Cd", "4a", 0, 0, 0], ["Sn", "4b", 0.5, 0.5, 0.5], ["Cl", "24e", 0.2427, 0, 0]], "relaxed_in": "r²SCAN+rVV10", "before_relaxation": {"source": "a calculated one from the Alexandria database", "space_group": "Fm-3m", "cell": {"a": 10.951}, "sites": [["Cs", "8c", 0.25, 0.25, 0.25], ["Cd", "4a", 0, 0, 0], ["Sn", "4b", 0.5, 0.5, 0.5], ["Cl", "24e", 0.2432, 0, 0]]}}, "notes_on_the_results": {"notes": ["Through its 6 Cl, Cd shares corners with 6 Sn. Through its 6 Cl, Sn shares corners with 6 Cd. That count leaves out Cs.", "No moments survive from a start with parallel spins.", "The band gap is indirect, from X to L. The least direct gap lies at a point near k = (0.57, 0.51, 0.42). Here k is in the reciprocal axes of the conventional cell."], "on_the_method": {"known_error": "On compounds with a large volume per atom in our tests, it missed measured formation enthalpies by 0.06 eV per atom and volumes by 1.7% on average. Its competing phases and elements may have used any of our builds. Put on one zero, their energies agreed within 0.13 meV per atom in nine of ten, but about one magnetic run in fifty ended in another state."}}, "run_times": {"relaxation_and_ground_state": ["The learned potential PET-MAD, first guess at the structure, which DFT may not use (10 atoms): 13 s on 4 vCPUs (AMD EPYC).", "r²SCAN+rVV10 single point, 3 runs (10 atoms): from 3 s (3×3×3 k-mesh) to 10 s (3×3×3 k-mesh, spin-polarised) on 4 vCPUs (Intel Xeon), summing to 18 s.", "r²SCAN+rVV10 relaxation (10 atoms, 3×3×3 k-mesh, 5 steps): 6 s on 4 vCPUs (Intel Xeon).", "r²SCAN+rVV10 single point with band energies, 3 runs (10 atoms, 3×3×3 k-mesh): from 4 s (bands at 7 k-points) to 6 s (bands at 22 k-points) on 4 vCPUs (Intel Xeon), summing to 15 s.", "r²SCAN+rVV10+SOC single point with band energies (10 atoms, 3×3×3 k-mesh, bands at 9 k-points): 7 s on 16 vCPUs (Intel Xeon).", "Together these used 5.3 vCPU-minutes."]}}